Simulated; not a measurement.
{"formula": "Ga7AlAs8", "space_group": "F-43m", "property": "a dopant's or impurity's charge states, levels and formation energy", "of": {"defect": "Ru on Ga's site", "site": ["Ga", "4a", 0, 0, 0]}, "series": ["Guests on Ga's site in Ga7AlAs8 (F-43m)", "Ru on Ga's site in different crystals"], "results": {"r²SCAN": {"method": {"name": "r²SCAN supercell at one k-point, searched from several starting structures in PBEsol, corrected for its size, and set against HSE06's band edges, with the energies of the states that are stable or nearly so from a larger supercell of 128 atoms at four k-points", "program": "VASP 6.6.1 for the supercells and the alignment of the band edges, and our DFT code for the host's permittivities, gap in HSE06 and competing phases, with our own scripts for the search, the relaxations and the size correction", "known_error": "As it's run here, against 33 measured levels of 4d and 5d metals on a site (21 in Si or Ge), this method was 0.18 eV off on average, or 14% of the gap (35% at worst), and mostly too high, where guessing mid-gap is 26% off. Any that it didn't find in the gap (5) count as at its edge. That passed our mark. The tests of the method as it's run here weren't blind: the calculation, and our rules for which values count, were refined after results on those cases had been seen, though nothing was fitted to them. Formation energies were checked only for 8 interstitial 3d metals in Si, and were 0.43 eV (16%) from measured ones on average, and mostly too low.", "formation_energies": "They are VASP's, all shifted by under 0.01 eV, which is our DFT code's difference from it on single points at a charge of 0, each with its own elements. That is because VASP's PAW files here are lighter."}, "values": {"host_band_gap_in_HSE06_eV": 1.48, "stable_charges": [1, 0, -1], "transition_levels": [{"charges": "+1/0", "above_valence_band_eV": 0.73, "below_conduction_band_eV": 0.75}, {"charges": "0/-1", "above_valence_band_eV": 1.32, "below_conduction_band_eV": 0.16}], "formation_energy_with_fermi_level_at_valence_band_top_eV": {"+1": 1.59, "0": 2.32, "-1": 3.65, "-2": 5.45}, "formation_energy_with_fermi_level_in_mid_gap_eV": 2.32, "growth_for_these_energies": {"favours_the_defect": "most", "chemical_potentials_from_elements_at_0_K_eV": {"Ru": -0.6}, "in_equilibrium_with": ["solid GaAs from the Materials Project", "solid RuAs₂ from the Materials Project", "solid AlAs from the Materials Project", "solid Ru₂Al₃ from the Materials Project"]}, "unpaired_electrons": {"+1": 0, "0": 1, "-1": 0}, "capture_of_a_carrier": {"check_of_the_relaxation_energy": {"method": "r²SCAN in VASP, on its own structures, corrected for each cell's size", "in_the_first_supercell_at_one_k_point_eV": 0.14, "in_128_atoms_with_four_k_points_eV": 0.06, "note": "With those four the defect's level is a partly filled band, which can hide a real Jahn–Teller distortion, so that cell's value may itself be too low."}, "doubt": "In r²SCAN a larger supercell with four k-points makes the relaxation energy 57% lower. With those four the defect's level is a partly filled band, which can hide a real Jahn–Teller distortion, so that cell's value may itself be too low. Neither cell's value is known to be right. This capture's own is the first cell's, so it and the distance, Huang–Rhys factor, barrier and emission that go with it can't be trusted. The zero-phonon line doesn't depend on it.", "charge_before": 1, "captures": "electron", "zero_phonon_line_eV": 0.75, "relaxation_energy_eV": 0.14, "mean_phonon_energy_meV": 23, "huang_rhys_factor": null, "classical_barrier_to_nonradiative_capture_eV": null, "emission_peak_if_radiative_eV": null, "emission_width_at_300_K_eV": null}}, "bader_charges": {"method": "Bader's partition of r²SCAN's density in our DFT code, on VASP's structures and spins, in units of e. They are usually much smaller than formal charges.", "by_the_cell's_charge": {"+1": {"guest": 0.13, "atom_that_it_replaces": 0.77, "nearest_neighbours": [{"element": "As", "count": 4, "in_the_perfect_crystal": -0.77}]}, "0": {"guest": 0.1, "atom_that_it_replaces": 0.77, "nearest_neighbours": [{"element": "As", "count": 4, "mean_charge": -0.57, "in_the_perfect_crystal": -0.77}]}, "−1": {"guest": 0.01, "atom_that_it_replaces": 0.77, "nearest_neighbours": [{"element": "As", "count": 4, "mean_charge": -0.57, "in_the_perfect_crystal": -0.77}]}}}, "second_code": {"method": "Our DFT code repeated the stable states in r²SCAN as single points on VASP's structures and spins, with its own PAW files and its own energies of the elements. It then searched each for a lower electronic state, with the spin free and the atoms held. The structures, the band edges, any change in a larger supercell and any hydrogen-like estimate are taken from the first calculation, so those aren't checked.", "levels_above_valence_band": {"(+1/0)": {"VASP_eV": 0.73, "dft_eV": 0.72, "difference_as_percent_of_the_gap": -0.5}, "(0/−1)": {"VASP_eV": 1.32, "dft_eV": 1.33, "difference_as_percent_of_the_gap": 0.7}}, "formation_energy_from_the_elements_in_mid_gap": {"VASP_eV": 2.25, "dft_eV": 2.25, "difference_as_percent": -0.1}, "search_by_charge": {"+1": "It found no state more than 0.05 eV lower.", "0": "It found no state more than 0.05 eV lower.", "−1": "It found no state more than 0.05 eV lower."}}, "g0w0": {"method": "Our DFT code ran G₀W₀ from r²SCAN, without spin–orbit coupling, on the host's own cell, with a k-mesh of 2×2×2, and on the defect's closed shells, with the supercell's 64 sites and one k-point. A closed shell's quasiparticle gives the level with the atoms held, and our own code corrects that for the cell's size, taking its charge as a point. VASP's energy of the relaxation that follows is added where an electron leaves, and subtracted where one arrives. A level that takes several electrons at once is the mean of its steps. These levels weren't converged in the cell's size or checked against measurements, and a d or f level can depend strongly on the functional from which G₀W₀ starts.", "host's_gap_eV": 1.55, "levels": {"(+1/0)": {"r²SCAN's_level_as_percent_of_HSE06's_gap": 49, "G₀W₀'s_level_above_its_valence_band_eV": 0.86, "as_percent_of_its_gap": 56, "steps": [{"from_charge": 1, "to_charge": 0, "G₀W₀'s_level_with_the_atoms_held_eV": 0.81, "r²SCAN's_relaxation_energy_eV": 0.14, "change_in_a_larger_supercell_eV": 0.2}]}, "(0/−1)": {"r²SCAN's_level_as_percent_of_HSE06's_gap": 89, "G₀W₀'s_level_above_its_valence_band_eV": 1.42, "as_percent_of_its_gap": 92, "steps": [{"from_charge": -1, "to_charge": 0, "G₀W₀'s_level_with_the_atoms_held_eV": 1.08, "change_in_a_larger_supercell_eV": 0.22}]}}}}, "HSE06": {"method": {"name": "HSE06 supercell at one k-point, with the atoms relaxed from where r²SCAN left them after a search in PBEsol, and corrected for its size, with r²SCAN's changes of energy in a larger supercell of 128 atoms at four k-points", "program": "Our DFT code, after the semilocal runs in VASP 6.6.1, with our own scripts for the search, the relaxations and the size correction", "known_error": "As it's run here, against 33 measured levels of 4d and 5d metals on a site (21 in Si or Ge), this method was 0.12 eV off on average, or 10% of the gap (32% at worst), and mostly too high, where guessing mid-gap is 26% off. Any that it didn't find in the gap (6) count as at its edge. That passed our mark. The tests of the method as it's run here weren't blind: the calculation, and our rules for which values count, were refined after results on those cases had been seen, though nothing was fitted to them."}, "values": {"host_band_gap_eV": 1.48, "stable_charges": [1, 0, -1], "transition_levels": [{"charges": "+1/0", "above_valence_band_eV": 0.68, "below_conduction_band_eV": 0.8}, {"charges": "0/-1", "above_valence_band_eV": 1.35, "below_conduction_band_eV": 0.13}], "capture_of_a_carrier": {"check_of_the_relaxation_energy": {"method": "r²SCAN in VASP, on its own structures, corrected for each cell's size", "in_the_first_supercell_at_one_k_point_eV": 0.14, "in_128_atoms_with_four_k_points_eV": 0.06, "note": "With those four the defect's level is a partly filled band, which can hide a real Jahn–Teller distortion, so that cell's value may itself be too low."}, "doubt": "In r²SCAN a larger supercell with four k-points makes the relaxation energy 57% lower. With those four the defect's level is a partly filled band, which can hide a real Jahn–Teller distortion, so that cell's value may itself be too low. Neither cell's value is known to be right. This capture's own is the first cell's, so it and the distance, Huang–Rhys factor, barrier and emission that go with it can't be trusted. The zero-phonon line doesn't depend on it.", "charge_before": 1, "captures": "electron", "zero_phonon_line_eV": 0.8, "relaxation_energy_eV": 0.16, "mean_phonon_energy_meV": 23, "huang_rhys_factor": null, "classical_barrier_to_nonradiative_capture_eV": null, "emission_peak_if_radiative_eV": null, "emission_width_at_300_K_eV": null}}}, "DD-RSH-CAM": {"method": {"name": "DD-RSH-CAM supercell at one k-point, with the atoms relaxed from where r²SCAN left them after a search in PBEsol, and corrected for its size, with r²SCAN's changes of energy in a larger supercell of 128 atoms at four k-points", "program": "Our DFT code, after the semilocal runs in VASP 6.6.1, with our own scripts for the search, the relaxations and the size correction", "known_error": "As it's run here, against 31 measured levels of 4d and 5d metals on a site (21 in Si or Ge), this method was 0.17 eV off on average, or 13% of the gap (32% at worst), and mostly too high, where guessing mid-gap is 25% off. Any that it didn't find in the gap (6) count as at its edge. That passed our mark. It gave no value for 2 more. The tests of the method as it's run here weren't blind: the calculation, and our rules for which values count, were refined after results on those cases had been seen, though nothing was fitted to them."}, "values": {"host_band_gap_eV": 1.71, "stable_charges": [1, 0, -1, -2], "transition_levels": [{"charges": "+1/0", "above_valence_band_eV": 0.69, "below_conduction_band_eV": 1.02}, {"charges": "0/-1", "above_valence_band_eV": 1.42, "below_conduction_band_eV": 0.28}, {"charges": "-1/-2", "above_valence_band_eV": 1.55, "below_conduction_band_eV": 0.16}], "capture_of_a_carrier": {"check_of_the_relaxation_energy": {"method": "r²SCAN in VASP, on its own structures, corrected for each cell's size", "in_the_first_supercell_at_one_k_point_eV": 0.14, "in_128_atoms_with_four_k_points_eV": 0.06, "note": "With those four the defect's level is a partly filled band, which can hide a real Jahn–Teller distortion, so that cell's value may itself be too low."}, "doubt": "In r²SCAN a larger supercell with four k-points makes the relaxation energy 57% lower. With those four the defect's level is a partly filled band, which can hide a real Jahn–Teller distortion, so that cell's value may itself be too low. Neither cell's value is known to be right. This capture's own is the first cell's, so it and the distance, Huang–Rhys factor, barrier and emission that go with it can't be trusted. The zero-phonon line doesn't depend on it.", "charge_before": 1, "captures": "electron", "zero_phonon_line_eV": 1.02, "relaxation_energy_eV": 0.17, "mean_phonon_energy_meV": 23, "huang_rhys_factor": null, "classical_barrier_to_nonradiative_capture_eV": null, "emission_peak_if_radiative_eV": null, "emission_width_at_300_K_eV": null}}}}, "formation_energy_from_the_elements_in_mid_gap": {"about": "The guest comes from its element at 0 K, and any atom that it replaces returns to its own, so no compound limits their chemical potentials. The Fermi level is in the middle of HSE06's gap, and each method has its own lowest charge there. The elements have r²SCAN's structures and magnetic orders in each method, but for weak moments and moves worth under 0.05 eV, and any change that r²SCAN found in a larger supercell is added in each. Unless it's noted otherwise, the r²SCAN and rev-vdW-DF2 values are VASP's, shifted by our DFT code's difference from it on single points in r²SCAN. The HSE06 value comes from the same code and supercells as its levels, with no dispersion forces. The rev-vdW-DF2 value comes from single points in VASP on r²SCAN's structures and spins, at each charge within 0.5 eV of the lowest in r²SCAN. HSE06's and rev-vdW-DF2's formation energies haven't been checked against measurements. The charge in mid-gap is 0 in r²SCAN, 0 in HSE06, +1 in rev-vdW-DF2. HSE06's value rests on elemental Ru, and a hybrid is poorly suited to a metal with partly filled d bands.", "r²SCAN": {"program": "VASP, shifted towards our DFT code", "charge": 0, "energy_eV": 2.25}, "HSE06": {"program": "our DFT code", "charge": 0, "energy_eV": 2.11, "by_charge_with_fermi_level_at_valence_band_top_eV": {"+1": 1.43, "0": 2.11, "−1": 3.47}}, "rev-vdW-DF2": {"program": "VASP, shifted towards our DFT code", "charge": 1, "energy_eV": 2.21}, "agreement": {"on_the_sign": "they agree", "spread_eV": 0.14, "spread_as_percent_of_the_mean_size": 6}}, "explaining_quantities": {"about": "These are for the first supercell, and the charges that came out stable, except those whose energy is only an estimate. Each functional relaxes from the last one's structure, and stops once it's predicted to gain under 8 meV more (16 in r²SCAN, after its first step), so distances may be a few hundredths of an Å off its own minimum, or still the last one's. One k-point can split bonds that should be equal, by as much as 6% for a soft centre in a narrow gap, and so a splitting of that size doesn't show a real distortion. A guest's move off its site may be false too. Orbitals are Kohn–Sham ones at the supercell's one k-point, which misses the band edges, and count from that functional's own valence-band top with no correction for the cell's charge, so they aren't transition levels. The nearest atoms needn't all be bonded.", "host_band_edges_on_r²SCAN's_structure_with_the_mean_potentials_aligned": {"r²SCAN": {"valence_band_top_eV": 0.0, "conduction_band_bottom_eV": 1.06}, "HSE06": {"valence_band_top_eV": -0.17, "conduction_band_bottom_eV": 1.31}}, "host_static_permittivity_in_r²SCAN_principal_values": [13.1, 13.1, 13.1], "r²SCAN": {"moments_and_shares": "within VASP's atomic spheres", "nearest_atoms_of_the_replaced_atom_Å": {"As": [2.45, 2.46, 2.46, 2.46]}, "by_charge": {"+1": {"nearest_atoms_Å": {"As": [2.38, 2.38, 2.38, 2.38]}, "guest_off_its_site_Å": 0.05, "largest_move_of_a_host_atom_Å": 0.11, "the_cell's_moment_μB": 0, "highest_filled_orbital": {"eV": -0.29, "percent_on_the_guest": 14}, "lowest_empty_orbital": {"eV": 0.61, "percent_on_the_guest": 52}}, "0": {"nearest_atoms_Å": {"As": [2.38, 2.38, 2.38, 2.42]}, "guest_off_its_site_Å": 0.03, "largest_move_of_a_host_atom_Å": 0.1, "the_cell's_moment_μB": 1, "moment_on_the_guest_μB": 0.55, "highest_filled_orbital": {"eV": 0.35, "percent_on_the_guest": 49}, "lowest_empty_orbital": {"eV": 1.04, "percent_on_the_guest": 52}}, "-1": {"nearest_atoms_Å": {"As": [2.42]}, "guest_off_its_site_Å": 0.15, "largest_move_of_a_host_atom_Å": 0.18, "the_cell's_moment_μB": 0, "highest_filled_orbital": {"eV": 0.71, "percent_on_the_guest": 51}, "lowest_empty_orbital": {"eV": 1.43, "percent_on_the_guest": 52}}}}, "HSE06": {"moments_and_shares": "Hirshfeld's and Voronoi's, in our DFT code", "nearest_atoms_of_the_replaced_atom_Å": {"As": [2.45, 2.46, 2.46, 2.46]}, "by_charge": {"+1": {"nearest_atoms_Å": {"As": [2.37, 2.37, 2.37, 2.37]}, "guest_off_its_site_Å": 0.05, "largest_move_of_a_host_atom_Å": 0.14, "the_cell's_moment_μB": 0, "highest_filled_orbital": {"eV": -0.34, "percent_on_the_guest": 4}, "lowest_empty_orbital": {"eV": 1.01, "percent_on_the_guest": 36}}, "0": {"nearest_atoms_Å": {"As": [2.37, 2.37, 2.37, 2.42]}, "guest_off_its_site_Å": 0.03, "the_cell's_moment_μB": 1, "moment_on_the_guest_μB": 0.61, "highest_filled_orbital": {"eV": 0.19, "percent_on_the_guest": 31}, "lowest_empty_orbital": {"eV": 1.48, "percent_on_the_guest": 36}}, "-1": {"nearest_atoms_Å": {"As": [2.41]}, "guest_off_its_site_Å": 0.2, "largest_move_of_a_host_atom_Å": 0.22, "the_cell's_moment_μB": 0, "highest_filled_orbital": {"eV": 0.57, "percent_on_the_guest": 35}, "lowest_empty_orbital": {"eV": 1.9, "percent_on_the_guest": 36}}}}, "DD-RSH-CAM": {"moments_and_shares": "Hirshfeld's and Voronoi's, in our DFT code", "nearest_atoms_of_the_replaced_atom_Å": {"As": [2.46, 2.46, 2.46, 2.46]}, "by_charge": {"+1": {"guest_off_its_site_Å": 0.06, "largest_move_of_a_host_atom_Å": 0.16, "the_cell's_moment_μB": 0, "highest_filled_orbital": {"eV": -0.34, "percent_on_the_guest": 3}, "lowest_empty_orbital": {"eV": 1.13, "percent_on_the_guest": 35}}, "0": {"nearest_atoms_Å": {"As": [2.41]}, "guest_off_its_site_Å": 0.03, "the_cell's_moment_μB": 1, "moment_on_the_guest_μB": 0.71, "highest_filled_orbital": {"percent_on_the_guest": 27}, "lowest_empty_orbital": {"eV": 1.58, "percent_on_the_guest": 34}}, "-1": {"nearest_atoms_Å": {"As": [2.41]}, "guest_off_its_site_Å": 0.19, "largest_move_of_a_host_atom_Å": 0.21, "the_cell's_moment_μB": 0, "highest_filled_orbital": {"eV": 0.57, "percent_on_the_guest": 33}, "lowest_empty_orbital": {"eV": 2.02, "percent_on_the_guest": 34}}, "-2": {"nearest_atoms_Å": {"As": [2.42, 2.42, 2.42, 2.42]}, "guest_off_its_site_Å": 0.01, "largest_move_of_a_host_atom_Å": 0.06, "the_cell's_moment_μB": 3, "moment_on_the_guest_μB": 2.01, "highest_filled_orbital": {"eV": 0.87, "percent_on_the_guest": 27}, "lowest_empty_orbital": {"eV": 2.17, "percent_on_the_guest": 5}}}}}, "structure": {"host": {"relaxed_in": "r²SCAN", "relaxed_by": "our DFT code", "cell": {"a": 11.34}, "sites": [["Ga", "4a", 0, 0, 0], ["Ga", "24g", 0.0002, 0.25, 0.25], ["Al", "4b", 0.5, 0.5, 0.5], ["As", "16e", 0.3751, 0.3751, 0.3751], ["As", "16e", 0.875, 0.875, 0.875]], "starting_structure": "an ordered model of a disordered alloy, made by putting other elements into a structure from the Materials Project or the Crystallography Open Database and relaxing it with the learned potential PET-OMat"}, "defect_in_r²SCAN": {"supercell_vectors_Å": [[0.0, 11.34, 0.0], [-11.34, 0.0, 0.0], [0.0, 0.0, 11.34]], "the_16_nearest_atoms_from_the_guest_by_charge_Å": {"+1": [["As", -1.35, 1.42, 1.35], ["As", 1.42, -1.35, 1.35], ["As", -1.35, -1.35, -1.42], ["As", 1.38, 1.38, -1.37], ["Ga", -2.81, -2.81, -0.01], ["Ga", -2.81, 0.01, 2.81], ["Ga", 0.01, -2.81, 2.81], ["Ga", 0.07, -2.81, -2.87], ["Ga", -2.81, 0.07, -2.87], ["Ga", -2.81, 2.87, -0.07], ["Ga", 2.87, -2.81, -0.07], ["Ga", 0.07, 2.87, 2.82], ["Ga", 2.87, 0.07, 2.82], ["Ga", 2.86, 0.01, -2.86], ["Ga", 0.01, 2.86, -2.86], ["Ga", 2.86, 2.86, 0.0]], "0": [["As", -1.4, -1.4, -1.32], ["As", -1.4, 1.32, 1.4], ["As", 1.32, -1.4, 1.4], ["As", 1.39, 1.4, -1.4], ["Ga", 0.0, -2.84, -2.8], ["Ga", -2.84, 0.0, -2.8], ["Ga", -2.84, 2.8, 0.0], ["Ga", 2.8, -2.84, 0.0], ["Ga", 0.0, 2.8, 2.84], ["Ga", 2.8, 0.0, 2.84], ["Ga", 2.83, 2.83, 0.0], ["Ga", 2.83, 0.0, -2.83], ["Ga", 0.0, 2.83, -2.83], ["Ga", -2.86, -2.86, 0.03], ["Ga", -2.86, -0.03, 2.86], ["Ga", -0.03, -2.86, 2.86]], "-1": [["As", -1.45, 1.17, 1.45], ["As", 1.17, -1.45, 1.45], ["As", -1.45, -1.44, -1.18], ["As", 1.39, 1.39, -1.4], ["Ga", 2.76, 2.77, 0.06], ["Ga", 2.77, -0.07, -2.77], ["Ga", -0.07, 2.77, -2.78], ["Ga", 2.69, -0.09, 2.88], ["Ga", -0.09, 2.69, 2.88], ["Ga", 2.69, -2.88, 0.08], ["Ga", -2.88, 2.69, 0.08], ["Ga", -0.09, -2.88, -2.7], ["Ga", -2.88, -0.08, -2.7], ["Ga", -2.92, -2.92, 0.09], ["Ga", -2.93, -0.09, 2.92], ["Ga", -0.09, -2.93, 2.92]]}}}, "notes": {"on all the methods": ["Charges from +1 to −3 were calculated, in a supercell of 64 atoms whose images lie 11.3 Å apart. There, at one mean-value k-point, away from Γ, VASP relaxed 64 defect structures with PBEsol, and then, with r²SCAN, the best at each charge that the defect held. A relaxation stops, often at its first step in the second functional, once it is predicted to gain under 4 meV more in the first or 8 meV in the second (16 after its first step), and that gain is counted. One that runs out of steps may have up to 50 meV left. The size correction (after Kumagai and Oba) uses a static permittivity of 13.1. Of the structures in PBEsol, 16 began from random distortions on the reported site, at charges of +1, 0, −1 and −2. Where PBEsol left other forms near the best there, the lowest few were relaxed in r²SCAN too. That stage found no clearly lower state that is counted. Each of two sites of Ga had its own search through the charges. The numbers here are for the site Ga1, on which the defect costs least in r²SCAN, to within 0.05 eV, at a charge of 0.", "The levels on the other site are only for information, and are from r²SCAN's energies in the first supercell, counted from HSE06's valence-band top.", "Only the nearest neighbours are listed, so longer bonds may be left out.", "An element's sites are numbered in the order in which the structure lists them.", "Every value leaves out spin–orbit coupling, which in r²SCAN narrows the host's gap by 0.10 eV (10%).", "The host was relaxed with its symmetry kept. On a coarser k-mesh that both codes took, VASP's gap with the supercell's PAW files differs from our DFT code's in HSE06 by −0.015 eV (−1.0%), and in DD-RSH-CAM by −0.066 eV (−3.8%). The conduction-band bottom is set by our DFT code's gap, so depths below it from VASP's cells would change by as much against VASP's own.", "DD-RSH-CAM's share of exact exchange comes from the electronic permittivity in r²SCAN, and wasn't made self-consistent. Fitted to the screening in the random-phase approximation on r²SCAN's bands, its inverse range is 1.20 Å⁻¹.", "The search can still miss a lower structure. In 91 settled defects of a random sample, twelve further random starting structures at each charge that they held lowered the least energy at some Fermi level by over 0.1 eV in 11, in r²SCAN's first supercell. The median of those falls was 0.4 eV (17% of the gap), and the largest 1.9 eV. Counting unstable charges too, 27 of 424 states fell by over 0.1 eV. This record's values include no such further random structures.", "To scale any error here, 0.1 eV is 6.7% of this crystal's gap in HSE06. The tests and other runs of ours that the methods' notes cite mostly used earlier builds of the programs."], "on r²SCAN": ["Aligned by the mean electrostatic potential, HSE06's valence-band top lies 0.17 eV below r²SCAN's, and its conduction-band bottom 0.25 eV above r²SCAN's, whose gap is 1.06 eV with the supercell's settings. Unless it is said below, a deep level stays put while those edges move, so its depth changes by that edge's shift.", "With r²SCAN, VASP also relaxed the states that are stable or nearly so in a larger supercell, of 128 atoms whose images lie 16.0 Å apart, and corrected them likewise. That changed their energies by +0.03 eV at +1, +0.22 eV at 0 and +0.44 eV at −1. In that cell they and the perfect crystal were last relaxed with four k-points in place of one, which by itself changed their energies by up to 0.31 eV. The results include those changes, while the structures and the relaxation that follows a capture are the first cell's. Any other charge takes the change of the nearest one that was repeated. Counting from the valence-band top, the first cell alone gave (+1/0) at 0.54 eV; (0/−1) at 1.10 eV. A still larger cell might move (+1/0), (0/−1) and the formation energy by up to as much again, either way.", "At a charge of 0, with one unpaired electron and 68% of the atoms' spin on one Ru, it has 4 As at 2.38 to 2.42 Å, where Ga had 4 As at 2.46 Å. At a charge of +1, it has 4 As at 2.38 Å, where Ga had 4 As at 2.46 Å.", "These energies put the crystal 2 meV per atom above its competing phases of other formulas, which is within the functional's error, so it is taken as level with them, which narrows the chemical potentials' range or fixes them.", "At a charge of +1 the defect can capture an electron from the conduction-band bottom, which frees 0.75 eV. The atoms then move, by 1.9 amu^½ Å in mass-weighted distance, and give 0.14 eV to phonons. By the forces that set off that motion, the phonons' mean energy is 23 meV. Any error in HSE06's gap passes into these energies. This isn't the light of a transition within Ru's own d or f shells, which wasn't calculated. In our tests of an earlier version of this method in GaN, emission peaks were 0.15 to 0.9 eV too low, or 4 to 26% of its gap. In r²SCAN a larger supercell with four k-points makes the relaxation energy 57% lower. With those four the defect's level is a partly filled band, which can hide a real Jahn–Teller distortion, so that cell's value may itself be too low. Neither cell's value is known to be right. This capture's own is the first cell's, so it and the distance, Huang–Rhys factor, barrier and emission that go with it can't be trusted. The zero-phonon line doesn't depend on it.", "Where Ru has a partly filled d or f shell, its levels are less sure, since r²SCAN misplaces such a shell.", "With the Fermi level at the valence-band top, the formation energy is 7.68 eV at a charge of −3. By these runs that charge is never stable, and in a larger cell the defect may not keep it.", "At a charge of −2, where it isn't stable, the last carriers may be the band's own, which only so small a cell holds near the defect. The level (0/−1) lies inside r²SCAN's own conduction band, and would leave the gap if it moved with that edge to HSE06's.", "The chemical potentials rest on energies at 0 K in r²SCAN, by our DFT code, of the elements, the host and any competing phases, each relaxed within its symmetry and searched for lower magnetic states in small cells. Those phases were picked from lists of known and predicted crystals by earlier calculations and learned potentials' estimates, so one may have been missed. Unmeasured cells that seem to be only the host with a little of the guest weren't counted."], "on HSE06": ["Our DFT code then relaxed the perfect cell and six of the defect's structures in HSE06, on the same lattice. The perfect cell's atoms hardly moved. The valence-band top and the gap of 1.48 eV are HSE06's by our DFT code for the crystal's own cell, whose atoms were relaxed likewise, but on a k-mesh and with its symmetry kept. That hardly changed the gap.", "At each structure's end our DFT code searched for a lower electronic state, with the net spin free. The atoms were held in that search, so it can miss a state that is lower only once they have moved. For the states that count it found none more than 0.03 eV lower.", "With r²SCAN, VASP also relaxed the states that are stable or nearly so in a larger supercell, of 128 atoms whose images lie 16.0 Å apart, and corrected them likewise. That changed their energies by +0.03 eV at +1, +0.22 eV at 0 and +0.44 eV at −1. In that cell they and the perfect crystal were last relaxed with four k-points in place of one, which by itself changed their energies by up to 0.31 eV. HSE06 wasn't run in that cell, and its energies at those charges are given the same changes. A still larger cell might move a level by up to as much again, either way. Any other charge takes the change of the nearest one that was repeated.", "As the Fermi level rises through the gap, the defect's charge goes from +1 to 0, then −1. (+1/0) lies 0.68 eV above the valence-band top and 0.80 eV below the conduction-band bottom. (0/−1) lies 1.35 eV above the valence-band top and 0.13 eV below the conduction-band bottom.", "Counting from the valence-band top, the study from r²SCAN's energies, in the same gap, has (+1/0) at 0.73 eV; (0/−1) at 1.32 eV.", "At a charge of 0, with one unpaired electron and 59% of the atoms' spin on one Ru, it has 4 As at 2.37 to 2.42 Å, where Ga had 4 As at 2.46 Å. At a charge of +1, it has 4 As at 2.37 Å, where Ga had 4 As at 2.46 Å.", "The defect's own relaxation in HSE06 gained 0.01 eV at +1, 0.01 eV at 0, 0.01 eV at −1, 0.01 eV at −2 and 0.01 eV at −3.", "At a charge of +1 the defect can capture an electron from the conduction-band bottom, which frees 0.80 eV. The atoms then move, by 2.4 amu^½ Å in mass-weighted distance, and give 0.16 eV to phonons. By the forces that set off that motion, the phonons' mean energy is 23 meV. Any error in HSE06's gap passes into these energies. This isn't the light of a transition within Ru's own d or f shells, which wasn't calculated. This hybrid's light, as it's calculated here, wasn't checked against measurement. In r²SCAN a larger supercell with four k-points makes the relaxation energy 57% lower. With those four the defect's level is a partly filled band, which can hide a real Jahn–Teller distortion, so that cell's value may itself be too low. Neither cell's value is known to be right. This capture's own is the first cell's, so it and the distance, Huang–Rhys factor, barrier and emission that go with it can't be trusted. The zero-phonon line doesn't depend on it.", "Where Ru has a partly filled d or f shell, its levels are less sure, since its starting structures and spins come from semilocal functionals, and a hybrid too can misplace such a shell."], "on DD-RSH-CAM": ["Our DFT code then relaxed the perfect cell and six of the defect's structures in DD-RSH-CAM, on the same lattice. The perfect cell's atoms moved by up to 0.01 Å, which gained 0.00 eV, and the defect's structures were given the same moves beforehand. The valence-band top and the gap of 1.71 eV are DD-RSH-CAM's by our DFT code for the crystal's own cell, whose atoms were relaxed likewise, but on a k-mesh and with its symmetry kept. That hardly changed the gap. DD-RSH-CAM's share of exact exchange falls from 100% at short range to 9% at long range, which is the inverse of the crystal's electronic permittivity, and is half way between at 0.4 Å.", "At each structure's end our DFT code searched for a lower electronic state, with the net spin free. The atoms were held in that search, so it can miss a state that is lower only once they have moved. For the states that count it found none more than 0.03 eV lower.", "With r²SCAN, VASP also relaxed the states that are stable or nearly so in a larger supercell, of 128 atoms whose images lie 16.0 Å apart, and corrected them likewise. That changed their energies by +0.03 eV at +1, +0.22 eV at 0 and +0.44 eV at −1. In that cell they and the perfect crystal were last relaxed with four k-points in place of one, which by itself changed their energies by up to 0.31 eV. DD-RSH-CAM wasn't run in that cell, and its energies at those charges are given the same changes. A still larger cell might move a level by up to as much again, either way. Any other charge takes the change of the nearest one that was repeated.", "As the Fermi level rises through the gap, the defect's charge goes from +1 to 0, then −1, then −2. (+1/0) lies 0.69 eV above the valence-band top and 1.02 eV below the conduction-band bottom. (0/−1) lies 1.42 eV above the valence-band top and 0.28 eV below the conduction-band bottom. (−1/−2) lies 1.55 eV above the valence-band top and 0.16 eV below the conduction-band bottom.", "Counting from the valence-band top, the study from r²SCAN's energies, in HSE06's gap of 1.5 eV, has (+1/0) at 0.73 eV; (0/−1) at 1.32 eV. That puts (+1/0) 0.75 eV and (0/−1) 0.16 eV below HSE06's conduction-band bottom.", "At a charge of −2, with three unpaired electrons and 67% of the atoms' spin on one Ru, it has 4 As at 2.42 Å, where Ga had 4 As at 2.46 Å.", "The defect's own relaxation in DD-RSH-CAM gained 0.02 eV at +1, 0.01 eV at 0, 0.02 eV at −1, 0.02 eV at −2 and 0.02 eV at −3.", "At a charge of +1 the defect can capture an electron from the conduction-band bottom, which frees 1.02 eV. The atoms then move, by 2.5 amu^½ Å in mass-weighted distance, and give 0.17 eV to phonons. By the forces that set off that motion, the phonons' mean energy is 23 meV. Any error in DD-RSH-CAM's gap passes into these energies. This isn't the light of a transition within Ru's own d or f shells, which wasn't calculated. This hybrid's light, as it's calculated here, wasn't checked against measurement. In r²SCAN a larger supercell with four k-points makes the relaxation energy 57% lower. With those four the defect's level is a partly filled band, which can hide a real Jahn–Teller distortion, so that cell's value may itself be too low. Neither cell's value is known to be right. This capture's own is the first cell's, so it and the distance, Huang–Rhys factor, barrier and emission that go with it can't be trusted. The zero-phonon line doesn't depend on it.", "Where Ru has a partly filled d or f shell, its levels are less sure, since its starting structures and spins come from semilocal functionals, and a hybrid too can misplace such a shell. That near the conduction-band bottom, and at so high a charge, (−1/−2) may not lie in the gap at all, given the error of the correction for the cell's size.", "The charge −1 is stable by only 0.07 eV, which is within this method's error, so it may not be stable at all."]}, "run_times": ["HSE06 single point, with a search for lower states, in our DFT code, 2 runs (64 atoms): 328 to 474 s each on 8 vCPUs (AMD EPYC).", "HSE06 relaxation, with a search for lower states, in our DFT code, 8 runs (64 atoms): 191 to 1,434 s each on 8 vCPUs (AMD EPYC, Intel Xeon).", "HSE06 band edges of the host in our DFT code, 2 runs (16 atoms): 33 s each on 16 vCPUs (AMD EPYC).", "HSE06 relaxation of the host's own cell in our DFT code (16 atoms): 37 s on 16 vCPUs (Intel Xeon).", "DD-RSH-CAM single point, with a search for lower states, in our DFT code, 2 runs (64 atoms): 414 to 1,453 s each on 8 vCPUs (AMD EPYC, Intel Xeon).", "DD-RSH-CAM relaxation, with a search for lower states, in our DFT code, 8 runs (64 atoms): 244 to 3,160 s each on 8 vCPUs (AMD EPYC, Intel Xeon).", "DD-RSH-CAM band edges of the host in our DFT code, 2 runs (16 atoms): 34 to 36 s each on 16 vCPUs (AMD EPYC).", "DD-RSH-CAM relaxation of the host's own cell in our DFT code (16 atoms): 61 s on 8 vCPUs (AMD EPYC).", "HSE06 single point of a reference in our DFT code, 2 runs (2 to 4 atoms): 24 to 35 s each on 8 vCPUs (AMD EPYC).", "r²SCAN single point, with a search for lower states, in our DFT code, 4 runs (64 atoms): 46 to 312 s each on 8 vCPUs (AMD EPYC, Intel Xeon).", "r²SCAN single point of a reference in our DFT code, 2 runs (2 to 4 atoms): 4 to 6 s each on 8 vCPUs (AMD EPYC).", "G₀W₀ of the host in our DFT code (16 atoms): 34 s on 16 vCPUs (Intel Xeon).", "G₀W₀ of a doped supercell in our DFT code, 2 runs (64 atoms): 95 to 147 s each on 16 vCPUs (AMD EPYC, Intel Xeon)."]}